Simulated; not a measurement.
{"formula": "YScS2", "space_group": "R-3m", "property": "orbital make-up of the electronic states", "method": {"name": "r²SCAN, with Löwdin's projections of the states", "program": "our DFT code", "known_error": "In our tests on 61 crystals, our DFT code and VASP agreed within 0.05 eV on a centre and 1 point on a share nine times in ten, but another choice of orbitals often changes a share by 10 to 60% of itself, and typically moves a centre by 0.1 eV, or by 0.3 for an early metal's d and 0.7 for a metal's p."}, "notes": ["Our DFT code projects the states on free atoms' orbitals, made orthogonal by Löwdin's method, and our own script averages over energy, so counts and shares are approximate.", "A shell's centre is the mean energy of the middle 80% of its filled states, over all its element's atoms, and its marks are the means around their 10% and 90% points. Its count includes its share of the bonds, so a formally empty shell has one too.", "Energies are from the Fermi level, and states are counted down to −17 eV. A shell may have gaps between its marks, so its centre is a mean and needn't be a level. Weight in a distant band can pull a mark far out, and the centre too.", "Densities of states are of both spins, and are converged to about 5%, except beside narrow peaks and in dips. Those at the Fermi level are averaged over about 0.1 eV, so beside a steep edge they take in its tail.", "The rest of the states lies in shells that aren't named, such as most elements' outer s, or in no orbital, as between the atoms. Most metals' empty p shells aren't projected on, so their neighbours' counts and shares take in part of that weight.", "The d shells of Y and Sc are wide enough to take in part of the neighbours' states, so their weight in the filled states and at the Fermi level can be too high."], "structure": {"cell": {"a": 3.796, "c": 18.624}, "sites": [["Y", "3a", 0, 0, 0], ["Sc", "3b", 0, 0, 0.5], ["S", "6c", 0, 0, 0.2446]], "relaxed_in": "r²SCAN", "starting_structure": "a calculated one from the Materials Project"}, "values": {"filled_shells": {"Y 4d": {"electrons_per_atom": 2.2, "centre_eV": null, "lower_mark_eV": null, "upper_mark_eV": -0.4}, "Sc 3d": {"electrons_per_atom": 2.0, "centre_eV": -3.48, "lower_mark_eV": null, "upper_mark_eV": -0.2}, "S 3p": {"electrons_per_atom": 4.7, "centre_eV": -5.62, "lower_mark_eV": -6.9, "upper_mark_eV": -4.6}}, "states_at_the_fermi_level_per_eV_per_atom": 0.49, "mean_states_per_eV_per_atom_in_ranges_from_the_fermi_level": {"−1.5 to 0 eV": 0.29, "−0.3 to 0 eV": 0.45, "0 to 0.3 eV": 0.53, "0 to 1.5 eV": 0.8}, "shares_at_the_fermi_level_percent": {"Sc 3d": 50, "Y 4d": 34, "S 3p": 7, "the rest": 8}, "states_at_the_fermi_level_per_eV_per_atom_of_its_element": {"Y 4d": 0.67, "Sc 3d": 0.98, "S 3p": 0.072}}, "ground_state": {"method": "r²SCAN", "program": "our DFT code", "energy_above_hull_meV_per_atom": 21, "magnetic_order": "none"}, "notes_on_the_results": {"notes": ["Part of Y 4d lies far down, among the s bands, which pull its lower mark down to −12.2 eV, and can pull its centre too, which comes out at −4.39 eV, so neither is given as a value.", "Part of Sc 3d lies far down, among the s bands, which pull its lower mark down to −9.6 eV, so that isn't given as a value.", "Within 1.5 eV of the Fermi level the density of states, per eV and atom and averaged over about 0.1 eV, is highest (1.51) at the upper end of that range. Within 1.5 eV of the Fermi level it is lowest (0.14) at the lower end of that range."]}, "run_times": {"this_property": ["Our DFT code, r²SCAN single point with density of states (4 atoms, 11×11×11 k-mesh, 20×20×20 k-mesh for the density of states): 8 s on 16 vCPUs (AMD EPYC)."]}}